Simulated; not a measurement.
{"formula": "CaYCuGa", "space_group": "F-43m", "property": "optical response and colour of a metal", "method": {"name": "r²SCAN", "program": "dft", "known_error": "In our tests on 21 metals, its reflectance near 633 nm missed the measured one by 4 percentage points in the median, but by 19 to 28 in copper, TiN and AuAl₂, and in an earlier test by 38 in VN."}, "notes": ["The spectrum is that of independent particles, without local fields or spin–orbit coupling. The free electrons' damping isn't calculated, but taken as 0.1 eV. The transitions between bands are smeared by 0.1 eV, and their lifetimes, which would smooth peaks and dips, are left out.", "A reflectance is a flat surface's at normal incidence, and the colour is that of its mirror reflection in daylight. They and ε are means over polarisations. The film is free-standing and has that mean ε, and the sunlight is AM1.5G. The sphere is far smaller than the wavelength, and a value for a range is a mean over photon energy. The dip is the lowest clear local minimum from 390 to 750 nm, and its place is only rough.", "r²SCAN puts the filled d bands of Cu too high, so any transitions from them begin too low, in a true metal by some tenths of an eV.", "The lowest plasmon is taken as the first energy at which ε₁ rises through zero with an ε₂ under 2, or under 5 if that zero is sharp. The strongest peak of energy loss can lie far higher. Over 8 eV ε₁ often grazes zero, so the plasmon can be many eV wide, and another zero could have counted. Its energy hasn't been tested against measurement."], "values": {"unscreened_plasma_energy_of_free_electrons_eV": 4.63, "lowest_plasmon_eV": 11.7, "interband_onset_eV": null, "reflectance_percent": {"450 nm": 49, "550 nm": 45, "633 nm": 43, "650 nm": 42}, "permittivity_at_633_nm": {"ε1": 3.8, "ε2": 13}, "dip_in_reflectance": {"wavelength_nm": 720, "reflectance_percent": 36}, "interband_ε2": {"0.5 eV": 38, "0.75 eV": 30, "1 eV": 23, "1.25 eV": 13, "1.5 eV": 8.1, "2 eV": 13, "3 eV": 14, "5 eV": 5.7}, "colour_CIELAB": {"L*": 73, "a*": 1, "b*": -4, "C*": 4}, "sunlight_absorbed_by_an_opaque_piece_percent": 45, "daylight_through_a_10_nm_film_percent": 31, "absorption_of_a_small_sphere_in_water_um2_per_um3": {"400 to 700 nm": 16, "700 to 1350 nm": 10}, "mean_interband_ε2_from_800_to_2500_nm": 21}, "structure": {"cell": {"a": 7.092}, "sites": [["Ca", "4a", 0, 0, 0], ["Y", "4b", 0.5, 0.5, 0.5], ["Cu", "4c", 0.25, 0.25, 0.25], ["Ga", "4d", 0.75, 0.75, 0.75]], "relaxed_in": "r²SCAN", "starting_structure": "a calculated one from the Alexandria database"}, "ground_state": {"method": "r²SCAN", "program": "dft", "energy_above_hull_meV_per_atom": 90, "magnetic_order": "none"}, "notes_on_the_results": {"notes": ["The mean ε₁ first rises through zero at 1.64 eV, but with an ε₂ of 8.4 that is too damped to count as a plasmon. The lowest zero that is sharp, or has little loss, is the plasmon at 11.70 eV.", "Up to 8 eV, the mean ε₂ of the transitions between bands has local peaks of 16 at 2.8 eV and 7.6 at 4.7 eV. It is already over 1 at 0.3 eV, the lowest energy that is looked at, so no onset is given. A clear window, in which it stays under 1 just above the plasmon, is looked for only where the plasmon lies under 5 eV.", "Between 0.5 and 5 eV, a small sphere of it in water absorbs with its most prominent peak at 4.00 eV, where its cross-section for each volume is 70 μm² per μm³ and ε is −2.0 + 5.7i. By 5 eV that cross-section has risen further, to 86. The sphere's plasmon needs ε₁ near −3.5 and a small ε₂."]}, "run_times": {"this_property": ["r²SCAN single point with independent-particle optics (4 atoms, 9×9×9 k-mesh, 63 bands, k·p interpolation between the k-points): 24 s on 4 vCPUs (Intel Xeon)."]}}